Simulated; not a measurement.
{"series": "Guests put into the same voids of amorphous Ni₅₅W₄₅, in which only the guest changes", "guest": "Rh", "host": "amorphous Ni₅₅W₄₅", "what": "One extra Rh atom, put in turn into each cell's roomiest void and the roomiest that lies 4.5 Å or more from that, and the lowest way that was found out of the place in which it comes to rest. That can be the site of a host atom, which it has pushed away. These are single hops, often uphill or with neighbours moving too, and not a path across the film.", "method": "Plane-wave PAW DFT in our DFT code, in neutral cells at the host's own lattice, with a Gaussian smearing of 0.1 eV and no vibrational terms. r²SCAN relaxed the atoms to about 0.025 eV/Å, and ran climbing-image elastic bands to 0.06, at the one k-point (¼, ¼, ¼) and without the program's default test that a top has only one unstable direction. Its energies are single points with a search for lower electronic states, on a shifted 2×2×2 mesh, with a smooth cutoff centred on 510 eV, and are extrapolated to no smearing. PBEsol and RPBE have the same structures, scaled to the host's volume in that functional, with no relaxation or search of their own, so a very low barrier can come out negative. They start from r²SCAN's state, or for a foreign guest from V to Ni afresh, with a moment on it.", "search": "The learned potential PET-MAD-S 1.6 let the guest fall, up to six times, to any lower state that it found within 2 Å or behind a barrier under 0.3 eV. It then pulled it in up to 16 directions until it rested in a well 2 Å or more away, and relaxed up to six of those paths. r²SCAN ran up to four of the lowest. From r²SCAN's start, another learned potential then made bands to up to 32 points around the guest, and r²SCAN ran up to three of the lowest. Where r²SCAN met a lower start, both searches proposed again from there, for up to six rounds in all. r²SCAN's lowest band from the last start that moves the guest 1.8 Å or more is given, with any that ends in a well preferred. In 2 of the voids a like guest's result pointed to a much lower path or site, so its path, or its whole structure with this guest in its place, was tried too, with more rounds from any lower start. ", "definitions": "The solution energy is the cell's with the guest, less the host's and that of an atom of the guest's element. Where the host relaxed to a lower state once the guest was taken out, that state is the reference (host_settled_by_eV). The barrier is the path's top over its start, and the top over the element is the sum of those two. Any settling of the glass along the path counts in its top and end. An element's reference is its crystal, relaxed in each functional: face-centred cubic Rh. A rate is (kT/h) exp(−barrier/kT), with that prefactor assumed, for a guest that is already at the start. It ignores the hop back, and so is no rate of diffusion. Neighbours lie within 0.45 Å of the sum of the two covalent radii. Charges and volumes are Bader's, and are null where the program warned of unstable basins at or beside the guest, and for Be, whose charges proved erratic. Moments are Hirshfeld's, and in a host that is otherwise no magnet a small one on the cell alone may be an artefact. atoms_near lists those within 3.6 Å of the guest, by their x, y and z from it in Å. band is at the one k-point, and gives each image's distance of the guest from its start in Å, and its energy in eV. Of the other bands, an unfinished one was usually stopped as too high, so its top is no saddle, and one to no well ends under 0.05 eV below its top. band's_warnings are the program's own codes. estimated_change_at_a_relaxed_volume_eV comes from the pressures and the bulk modulus, and isn't included in any value.", "lab_check": "This missed its check. In 16 scored cases in glasses of metals alone, the main method's mean barrier was on average 48% from the measured activation energy of diffusion (Hahn et al., 1987; Dörner and Mehrer, 1991; Sharma et al., 1994; Faupel et al., 2003; Rigoni et al., 2024), and too low in all, where our mark was 20%. So these single hops' barriers and rates shouldn't be taken for those of long-range diffusion. Changes between guests in one glass were off by a mean of 0.18 eV, or 65% of their measured size, and 8 of the 8 over 0.3 eV had the right sign. Ag's mean barrier in CuZr was 32% over a doubtful measurement that we had set aside beforehand. No solution energy was checked.", "known_errors": "Sites differ, so in nitrides and carbides a case's mean solution energy has a standard error of about 0.24 eV (34% of its typical size), and its mean barrier one of 0.23 eV (18%). In other hosts those are 0.16 eV (26%) and 0.18 eV (16%). A missed path leaves a barrier too high, and a missed site leaves a solution energy too high and usually its barrier too low. A settling of the glass that no run exposed counts as binding, and leaves a solution energy too low. The later rounds of the search lowered the first round's top by over 0.1 eV in 161 of 791 voids. In 5% of hops the motion across the top is chiefly the host's, so the barrier of the guest's own step may differ. In 15 cases, a search twice as hard from another seed moved 90 solution energies by a mean of 0.24 eV (31% of their mean size): 22 down and 14 up by over 0.1 eV, and at worst by 2.0. It moved 88 barriers by a mean of 0.29 eV (22% of their mean size): 22 down and 24 up by over 0.1 eV, and at worst by 2.5. It moved those 15 cases' mean barriers by a mean of 0.16 eV (12% of their mean size). Going from the one k-point to the mesh moved 1309 barriers of voids and vacancies by a mean of 0.05 eV (5% of their mean size), and a 3×3×3 mesh then moved 16 voids' barriers by a mean of 0.02 eV (1% of their mean size). VASP's r²SCAN, on the same structures, differed from 23 barriers by a mean of 0.005 eV (0.5% of their mean size). The test of a top's order left 13 voids' barriers unchanged, 12 of them in metallic glasses. Three more, in trial cells of nitrides, gave no comparison, as the repeat found a lower start. No larger cell was tried.", "the_host": {"cells": "3 periodic cells with no surface, chosen from four or five for a low energy and no strong Bragg peak, though so small a cell can be partly ordered or demixed. Learned potentials quenched them from the melt (NEP89, under 1 GPa, at about 2 and 30 K/ps; PET-MAD-S 1.6 at about 60 K/ps). The learned PET-MAD-S 1.6 annealed each briefly and kept whichever of 520 or more local disturbances, swaps of unlike atoms among them, lowered it, and r²SCAN relaxed it to about zero stress. Such a glass can still settle further, and a deposited film can be more porous, less pure or crystalline.", "atoms_in_a_cell": {"Ni": 55, "W": 45}, "in_r²SCAN_without_spin": {"density_g_cm3": 14.75, "one_cell's_rough_bulk_modulus_GPa": 280, "states_at_the_Fermi_level_per_eV_and_atom": 0.85, "mean_Bader_charges_e": {"Ni": -0.38, "W": 0.46}}}, "over_the_voids": {"solution_energy_eV": {"count": 6, "mean": {"r²SCAN": -0.27, "PBEsol": -0.27, "RPBE": -0.22}, "r²SCAN's_range": [-1.06, 1.28], "r²SCAN's_standard_error": 0.34, "methods'_agreement_beyond_0.05_eV": {"on_each_member's_sign": {"agree": 6, "disagree": 0}, "on_each_pair's_order": {"agree": 14, "disagree": 0, "too_close_to_tell": 1}}}, "barrier_eV": {"count": 6, "mean": {"r²SCAN": 1.82, "PBEsol": 1.85, "RPBE": 1.62}, "r²SCAN's_range": [0.4, 3.07], "r²SCAN's_standard_error": 0.42, "methods'_agreement_beyond_0.05_eV": {"on_each_member's_sign": {"agree": 6, "disagree": 0}, "on_each_pair's_order": {"agree": 15, "disagree": 0}}}, "top_over_the_element_eV": {"count": 6, "mean": {"r²SCAN": 1.54, "PBEsol": 1.58, "RPBE": 1.4}, "r²SCAN's_range": [0.9], "r²SCAN's_standard_error": 0.24, "methods'_agreement_beyond_0.05_eV": {"on_each_member's_sign": {"agree": 6, "disagree": 0}, "on_each_pair's_order": {"agree": 14, "disagree": 0, "too_close_to_tell": 1}}}}, "voids": [{"cell": 1, "took_the_site_of_a_host_atom": "Ni", "solution_energy_eV": {"r²SCAN": -0.84, "PBEsol": -0.87, "RPBE": -0.72}, "barrier_eV": {"r²SCAN": 1.94, "PBEsol": 1.92, "RPBE": 1.76}, "top_over_the_element_eV": {"r²SCAN": 1.1, "PBEsol": 1.06, "RPBE": 1.05}, "end_over_start_eV": {"r²SCAN": 1.06, "PBEsol": 1.03, "RPBE": 0.91}, "log10_of_the_hop's_rate_per_s": {"100 °C": {"r²SCAN": -13.4, "PBEsol": -13.1, "RPBE": -10.9, "spread": 2.5}, "400 °C": {"r²SCAN": -1.4, "PBEsol": -1.2, "RPBE": -0.1, "spread": 1.3}}, "in_r²SCAN": {"start's_distance_from_the_void_Å": 1.9, "at_the_start": {"neighbours": {"Ni": {"count": 7, "shortest_Å": 2.61, "mean_Å": 2.76}, "W": {"count": 7, "shortest_Å": 2.55, "mean_Å": 2.9}}, "charge_e": -0.57, "volume_Å³": 16.2, "moment_μB": 0.0, "atoms_near": "W 0.21 0.16 2.54; Ni 2.00 -0.51 -1.59; W -2.50 -0.60 -0.47; Ni 0.07 2.32 1.29; W 2.32 1.28 0.34; W -0.36 -1.00 -2.54; Ni -1.67 -1.35 1.75; Ni -0.96 -2.59 -0.31; Ni 0.67 -2.12 1.66; Ni -1.91 1.77 -1.03; Ni 0.29 2.79 -0.93; W -2.22 1.45 1.51; W 1.46 -2.78 -0.56; W 1.76 1.66 -2.48"}, "host_atoms_displaced_over_1_Å_at_the_start": {"Ni": 3}, "rise_in_the_cell's_pressure_on_insertion_GPa": 2.45, "estimated_change_at_a_relaxed_volume_eV": {"solution_energy": -0.09, "barrier": -0.07}, "at_the_top": {"neighbours": {"Ni": {"count": 5, "shortest_Å": 2.45, "mean_Å": 2.49}, "W": {"count": 6, "shortest_Å": 2.67, "mean_Å": 2.86}}, "charge_e": -0.55, "volume_Å³": 15.7, "moment_μB": 0.0, "atoms_near": "Ni -0.02 2.42 -0.37; Ni -0.84 0.23 -2.30; Ni 0.76 -2.35 0.02; Ni 0.38 -1.21 2.15; Ni 2.48 -0.42 0.65; W -2.35 1.24 -0.23; W -0.34 1.73 2.04; W 1.78 -0.79 -1.87; W -2.17 -1.46 -0.82; W -1.96 -0.21 2.23; Ni -1.39 -2.61 1.24; W 1.17 1.79 -2.60; W -0.37 -2.58 -2.37; Ni 1.96 2.43 1.74"}, "moving_most_across_the_top": "W, 4.7 Å from the guest", "at_the_end": {"neighbours": {"Ni": {"count": 6, "shortest_Å": 2.48, "mean_Å": 2.53}, "W": {"count": 6, "shortest_Å": 2.54, "mean_Å": 2.76}}, "charge_e": -0.7, "volume_Å³": 15.3, "moment_μB": 0.0}, "jump_Å": 2.65, "neighbours_left_behind": 7, "other_atoms_that_moved_over_1_Å": ["W 2.9", "W 2.8", "Ni 2.8", "Ni 2.6"], "band": [[0.0, 0.0], [0.5, 1.23], [0.7, 0.91], [1.1, 1.17], [1.4, 1.86], [1.7, 1.68], [1.9, 1.94], [2.0, 1.97], [2.4, 1.46], [2.5, 1.26], [2.6, 1.12]], "other_bands'_tops_eV": ["3.02", "4.92", "3.85 (unfinished)", "4.90 (unfinished)", "4.99 (unfinished)"], "moved_with_spin": false, "rise_in_the_cell's_pressure_from_start_to_top_GPa": 0.88}}, {"cell": 1, "took_the_site_of_a_host_atom": "W", "solution_energy_eV": {"RPBE": -0.42}, "barrier_eV": {"r²SCAN": 2.85, "PBEsol": 2.98, "RPBE": 2.6}, "top_over_the_element_eV": {"PBEsol": 2.46, "RPBE": 2.18}, "end_over_start_eV": {"r²SCAN": 0.36, "PBEsol": 0.39, "RPBE": 0.34}, "log10_of_the_hop's_rate_per_s": {"100 °C": {"r²SCAN": -25.6, "PBEsol": -27.3, "RPBE": -22.3, "spread": 5.0}, "400 °C": {"r²SCAN": -8.2, "PBEsol": -9.1, "RPBE": -6.3, "spread": 2.8}}, "in_r²SCAN": {"start's_distance_from_the_void_Å": 1.9, "at_the_start": {"neighbours": {"Ni": {"count": 4, "shortest_Å": 2.45, "mean_Å": 2.66}, "W": {"count": 9, "shortest_Å": 2.65, "mean_Å": 2.89}}, "charge_e": -0.7, "volume_Å³": 16.3, "moment_μB": 0.0, "cell's_moment_μB": 1.2, "atoms_near": "Ni -1.76 0.96 -1.41; Ni 1.49 -0.13 2.15; W -2.36 -1.20 -0.16; W 2.24 -1.49 0.02; W 2.26 1.46 0.23; Ni -0.23 2.69 -0.25; W 0.03 -2.18 1.74; W 0.11 1.93 2.04; Ni -0.42 -0.71 -2.75; W 0.60 1.62 -2.31; W -2.40 1.11 1.33; W -0.29 -2.73 -1.38; Ni -0.79 -0.22 3.07; W 2.77 0.22 -2.06"}, "host_atoms_displaced_over_1_Å_at_the_start": {"Ni": 4, "W": 3}, "rise_in_the_cell's_pressure_on_insertion_GPa": 2.64, "estimated_change_at_a_relaxed_volume_eV": {"solution_energy": -0.1, "barrier": -0.21}, "at_the_top": {"neighbours": {"Ni": {"count": 3, "shortest_Å": 2.21, "mean_Å": 2.4}, "W": {"count": 7, "shortest_Å": 2.54, "mean_Å": 2.8}}, "charge_e": -0.72, "volume_Å³": 16.1, "moment_μB": 0.0, "atoms_near": "Ni -0.88 0.55 1.95; Ni -0.88 -0.32 -2.12; W 0.38 2.08 -1.42; W 2.05 -1.06 1.08; W -0.79 -2.37 -0.61; Ni 1.51 -1.70 -1.38; W 2.52 0.59 -1.08; W 1.85 1.83 1.22; W -2.74 -0.72 0.82; Ni -0.58 2.97 0.76; W -0.27 -1.76 2.77; Ni 1.19 0.32 3.21"}, "moving_most_across_the_top": "W, 2.5 Å from the guest", "at_the_end": {"neighbours": {"Ni": {"count": 7, "shortest_Å": 2.46, "mean_Å": 2.58}, "W": {"count": 5, "shortest_Å": 2.55, "mean_Å": 2.68}}, "charge_e": -0.72, "volume_Å³": 15.1, "moment_μB": 0.0, "cell's_moment_μB": 1.4}, "jump_Å": 2.28, "neighbours_left_behind": 7, "other_atoms_that_moved_over_1_Å": ["Ni 2.6"], "band": [[0.0, 0.0], [0.8, 0.97], [1.0, 2.61], [1.2, 2.72], [1.1, 2.82], [1.3, 2.45], [1.4, 2.12], [1.7, 2.01], [2.1, 0.96], [2.2, 0.42], [2.3, 0.4]], "other_bands'_tops_eV": ["4.17", "4.73 (unfinished)", "5.13 (unfinished)"], "moved_with_spin": false, "rise_in_the_cell's_pressure_from_start_to_top_GPa": 2.0}}, {"cell": 2, "took_the_site_of_a_host_atom": "Ni", "solution_energy_eV": {"r²SCAN": -1.06, "PBEsol": -1.06, "RPBE": -0.93}, "barrier_eV": {"r²SCAN": 3.07, "PBEsol": 3.08, "RPBE": 2.72}, "top_over_the_element_eV": {"r²SCAN": 2.01, "PBEsol": 2.02, "RPBE": 1.79}, "end_over_start_eV": {"r²SCAN": 2.16, "PBEsol": 2.2, "RPBE": 2.0}, "log10_of_the_hop's_rate_per_s": {"100 °C": {"r²SCAN": -28.6, "PBEsol": -28.7, "RPBE": -23.9, "spread": 4.8}, "400 °C": {"r²SCAN": -9.9, "PBEsol": -9.9, "RPBE": -7.2, "spread": 2.7}}, "in_r²SCAN": {"start's_distance_from_the_void_Å": 1.3, "at_the_start": {"neighbours": {"Ni": {"count": 6, "shortest_Å": 2.51, "mean_Å": 2.73}, "W": {"count": 8, "shortest_Å": 2.56, "mean_Å": 2.84}}, "charge_e": -0.64, "volume_Å³": 15.5, "moment_μB": 0.0, "atoms_near": "Ni -1.85 0.16 1.69; W 1.30 0.63 -2.12; W 2.32 -1.09 0.24; Ni -1.81 -1.88 -0.09; Ni -0.97 1.88 -1.61; W 0.37 1.56 2.15; Ni -2.61 0.31 -0.62; W -1.16 -0.50 -2.44; W 0.48 -1.10 2.53; Ni 0.40 -2.73 0.64; Ni 2.66 1.44 0.44; W 0.38 -2.50 -1.75; W 0.91 2.99 -0.17; W -1.75 2.54 0.62"}, "host_atoms_displaced_over_1_Å_at_the_start": {"Ni": 1}, "rise_in_the_cell's_pressure_on_insertion_GPa": 2.27, "estimated_change_at_a_relaxed_volume_eV": {"solution_energy": -0.08, "barrier": -0.13}, "at_the_top": {"neighbours": {"Ni": {"count": 4, "shortest_Å": 2.31, "mean_Å": 2.68}, "W": {"count": 8, "shortest_Å": 2.41, "mean_Å": 2.78}}, "charge_e": -0.75, "volume_Å³": 15.3, "moment_μB": 0.0, "atoms_near": "Ni 1.60 1.59 0.47; W 0.58 -2.34 -0.03; W -0.46 -0.59 -2.38; W -1.45 0.63 1.97; W -0.87 2.37 -0.26; Ni -1.98 -1.67 -0.39; Ni 2.05 -0.82 -1.53; W 1.04 -0.86 2.45; W 1.49 1.40 -2.20; Ni 2.83 -1.04 0.75; W -1.24 -2.04 2.10; Ni -2.68 0.69 -1.64; W 0.58 2.04 2.57"}, "moving_most_across_the_top": "Ni, 2.3 Å from the guest", "at_the_end": {"neighbours": {"Ni": {"count": 5, "shortest_Å": 2.51, "mean_Å": 2.56}, "W": {"count": 7, "shortest_Å": 2.5, "mean_Å": 2.7}}, "charge_e": -0.77, "volume_Å³": 15.0, "moment_μB": 0.0}, "jump_Å": 3.04, "neighbours_left_behind": 9, "other_atoms_that_moved_over_1_Å": ["Ni 2.5", "Ni 2.1", "W 1.3"], "band": [[0.0, 0.0], [0.1, 0.19], [0.3, 0.56], [0.7, 1.15], [1.0, 1.72], [1.5, 2.76], [2.0, 3.06], [2.5, 2.55], [3.0, 1.99], [3.0, 2.12], [3.0, 2.26]], "band's_warnings": ["neb_end_point"], "other_bands'_tops_eV": ["3.57", "4.57", "4.66", "3.80 (unfinished)", "4.70 (unfinished)", "4.83 (unfinished)"], "moved_with_spin": false, "rise_in_the_cell's_pressure_from_start_to_top_GPa": 1.48}}, {"cell": 2, "took_the_site_of_a_host_atom": "Ni", "solution_energy_eV": {"r²SCAN": -0.28, "PBEsol": -0.29, "RPBE": -0.17}, "barrier_eV": {"r²SCAN": 1.17, "PBEsol": 1.17, "RPBE": 0.99}, "top_over_the_element_eV": {"r²SCAN": 0.9, "PBEsol": 0.89, "RPBE": 0.82}, "end_over_start_eV": {"r²SCAN": 0.54, "PBEsol": 0.57, "RPBE": 0.35}, "log10_of_the_hop's_rate_per_s": {"100 °C": {"r²SCAN": -3.0, "PBEsol": -2.9, "RPBE": -0.5, "spread": 2.5}, "400 °C": {"r²SCAN": 4.4, "PBEsol": 4.4, "RPBE": 5.7, "spread": 1.3}}, "in_r²SCAN": {"start's_distance_from_the_void_Å": 1.6, "at_the_start": {"neighbours": {"Ni": {"count": 7, "shortest_Å": 2.5, "mean_Å": 2.65}, "W": {"count": 7, "shortest_Å": 2.46, "mean_Å": 2.92}}, "charge_e": -0.59, "volume_Å³": 15.3, "moment_μB": 0.0}, "host_atoms_displaced_over_1_Å_at_the_start": {"Ni": 2, "W": 2}, "rise_in_the_cell's_pressure_on_insertion_GPa": 2.45, "estimated_change_at_a_relaxed_volume_eV": {"solution_energy": -0.09, "barrier": -0.04}, "at_the_top": {"neighbours": {"Ni": {"count": 5, "shortest_Å": 2.35, "mean_Å": 2.59}, "W": {"count": 7, "shortest_Å": 2.45, "mean_Å": 2.91}}, "charge_e": -0.62, "volume_Å³": 15.8, "moment_μB": 0.0, "atoms_near": "Ni -1.01 2.03 -0.61; W -0.71 -2.21 -0.78; Ni 1.07 -2.05 1.03; Ni -0.13 0.53 -2.47; Ni 1.24 2.27 0.07; W 1.61 0.60 1.97; W -0.64 -0.51 2.55; W 2.64 -0.45 -0.20; Ni -2.28 -0.46 -1.82; W -1.08 2.24 1.91; Ni 1.30 -1.54 -2.57; W -3.19 1.10 -0.24; W -2.97 -1.55 0.46; Ni -2.88 0.53 2.03; Ni -1.22 -2.91 1.66"}, "moving_most_across_the_top": "the guest", "at_the_end": {"neighbours": {"Ni": {"count": 7, "shortest_Å": 2.37, "mean_Å": 2.78}, "W": {"count": 7, "shortest_Å": 2.48, "mean_Å": 2.73}}, "charge_e": -0.69, "volume_Å³": 15.3, "moment_μB": 0.0}, "jump_Å": 2.73, "neighbours_left_behind": 7, "other_atoms_that_moved_over_1_Å": ["W 2.1", "Ni 1.5"], "band": [[0.0, 0.0], [0.2, 0.15], [0.6, 0.38], [0.9, 0.58], [1.3, 0.87], [1.9, 1.15], [2.2, 0.99], [2.5, 0.56], [2.7, 0.49]], "other_bands'_tops_eV": ["1.15", "1.21", "1.21", "1.81 (unfinished)"], "moved_with_spin": false, "rise_in_the_cell's_pressure_from_start_to_top_GPa": 0.54}}, {"cell": 3, "doubts": ["Some of these results are doubtful; see the notes after them."], "solution_energy_eV": {"r²SCAN": 1.28, "PBEsol": 1.32, "RPBE": 1.05}, "barrier_eV": {"r²SCAN": 0.4, "PBEsol": 0.47, "RPBE": 0.48}, "top_over_the_element_eV": {"r²SCAN": 1.67, "PBEsol": 1.79, "RPBE": 1.53}, "end_over_start_eV": {"r²SCAN": 0.04, "PBEsol": 0.04, "RPBE": 0.18}, "log10_of_the_hop's_rate_per_s": {"100 °C": {"r²SCAN": 7.5, "PBEsol": 6.5, "RPBE": 6.5, "spread": 1.0}, "400 °C": {"r²SCAN": 10.2, "PBEsol": 9.6, "RPBE": 9.6, "spread": 0.6}}, "in_r²SCAN": {"start's_distance_from_the_void_Å": 0.8, "at_the_start": {"neighbours": {"Ni": {"count": 6, "shortest_Å": 2.36, "mean_Å": 2.54}, "W": {"count": 5, "shortest_Å": 2.36, "mean_Å": 2.72}}, "charge_e": -0.69, "volume_Å³": 14.9, "moment_μB": 0.0}, "host_atoms_displaced_over_1_Å_at_the_start": {}, "rise_in_the_cell's_pressure_on_insertion_GPa": 3.81, "estimated_change_at_a_relaxed_volume_eV": {"solution_energy": -0.21, "barrier": -0.01}, "at_the_top": {"neighbours": {"Ni": {"count": 5, "shortest_Å": 2.32, "mean_Å": 2.5}, "W": {"count": 7, "shortest_Å": 2.36, "mean_Å": 2.91}}, "charge_e": -0.6, "volume_Å³": 15.0, "moment_μB": 0.0, "atoms_near": "Ni 2.28 0.33 -0.34; W -0.63 -2.23 -0.46; Ni 0.54 -0.64 2.32; W -0.71 1.18 -2.05; Ni -1.24 2.16 0.16; Ni -2.47 0.06 -0.52; W 0.97 1.86 1.54; Ni -1.34 0.76 2.19; W 1.90 -2.06 -1.31; Ni 0.11 -1.25 -2.89; W 1.67 -2.42 1.26; W 1.44 2.70 -1.00; Ni 1.89 0.31 -2.78; Ni 2.82 0.19 1.87; W -2.81 -1.08 1.69"}, "moving_most_across_the_top": "the guest", "at_the_end": {"neighbours": {"Ni": {"count": 6, "shortest_Å": 2.42, "mean_Å": 2.55}, "W": {"count": 7, "shortest_Å": 2.43, "mean_Å": 2.93}}, "charge_e": -0.56, "volume_Å³": 15.3, "moment_μB": 0.0}, "jump_Å": 2.12, "neighbours_left_behind": 5, "other_atoms_that_moved_over_1_Å": ["Ni 1.6", "W 1.6"], "band": [[0.0, 0.0], [0.3, 0.1], [1.0], [1.6, 0.3], [2.1, -0.21], [2.3, -0.33], [1.8, 0.07], [1.6, 0.22], [1.5, 0.18], [1.6, 0.3], [2.1, 0.05]], "band's_warnings": ["neb_end_point"], "other_bands'_tops_eV": ["0.52", "1.29 (unfinished)", "1.40 (unfinished)", "1.42 (unfinished)", "1.44 (unfinished)"], "moved_with_spin": false, "rise_in_the_cell's_pressure_from_start_to_top_GPa": 0.08}, "notes_on_the_results": {"doubts": ["Between its ends the band dips 0.3 eV below both, so the barrier isn't that of leaving the lowest state on the way."]}}, {"cell": 3, "took_the_site_of_a_host_atom": "Ni", "solution_energy_eV": {"r²SCAN": -0.28, "PBEsol": -0.19, "RPBE": -0.14}, "barrier_eV": {"r²SCAN": 1.46, "PBEsol": 1.47, "RPBE": 1.18}, "top_over_the_element_eV": {"r²SCAN": 1.19, "PBEsol": 1.28, "RPBE": 1.03}, "end_over_start_eV": {"r²SCAN": 0.73, "PBEsol": 0.74, "RPBE": 0.5}, "log10_of_the_hop's_rate_per_s": {"100 °C": {"r²SCAN": -6.9, "PBEsol": -6.9, "RPBE": -3.0, "spread": 3.9}, "400 °C": {"r²SCAN": 2.2, "PBEsol": 2.2, "RPBE": 4.3, "spread": 2.1}}, "in_r²SCAN": {"start's_distance_from_the_void_Å": 1.6, "at_the_start": {"neighbours": {"Ni": {"count": 9, "shortest_Å": 2.55, "mean_Å": 2.73}, "W": {"count": 6, "shortest_Å": 2.68, "mean_Å": 2.84}}, "charge_e": -0.53, "volume_Å³": 15.4, "moment_μB": 0.0}, "host_atoms_displaced_over_1_Å_at_the_start": {"Ni": 2}, "rise_in_the_cell's_pressure_on_insertion_GPa": 2.84, "estimated_change_at_a_relaxed_volume_eV": {"solution_energy": -0.12, "barrier": -0.06}, "at_the_top": {"neighbours": {"Ni": {"count": 7, "shortest_Å": 2.29, "mean_Å": 2.66}, "W": {"count": 4, "shortest_Å": 2.42, "mean_Å": 2.56}}, "charge_e": -0.66, "volume_Å³": 15.3, "moment_μB": 0.0, "atoms_near": "Ni 1.74 1.25 -0.81; W -1.58 -1.19 -1.40; W -1.12 -0.55 2.10; Ni -0.53 2.26 -0.97; W 1.94 -0.96 1.44; Ni -0.91 2.08 1.40; Ni 1.19 -1.12 -2.17; Ni 1.18 1.28 2.10; Ni 1.14 -2.53 -0.18; W -2.59 1.05 -0.02; Ni 0.04 0.82 -2.81; W -1.17 -3.30 0.19; Ni 0.15 -2.71 2.22"}, "moving_most_across_the_top": "Ni, 2.3 Å from the guest", "at_the_end": {"neighbours": {"Ni": {"count": 7, "shortest_Å": 2.42, "mean_Å": 2.73}, "W": {"count": 6, "shortest_Å": 2.46, "mean_Å": 2.73}}, "charge_e": -0.63, "volume_Å³": 15.3, "moment_μB": 0.0}, "jump_Å": 2.62, "neighbours_left_behind": 8, "other_atoms_that_moved_over_1_Å": ["Ni 2.5", "W 2.2", "Ni 2.1", "Ni 1.8", "W 1.1", "Ni 1.1"], "band": [[0.0, 0.0], [0.3, 0.46], [0.6, 0.93], [0.9, 1.32], [1.4], [1.6, 1.48], [1.8, 1.51], [2.1, 0.96], [2.4, 1.01], [2.5, 0.81], [2.6, 0.75]], "other_bands'_tops_eV": ["1.89 (unfinished)", "2.23 (unfinished)", "3.46 (unfinished)", "3.48 (unfinished)", "4.03 (unfinished)"], "moved_with_spin": false, "rise_in_the_cell's_pressure_from_start_to_top_GPa": 0.67}}], "run_times": ["a search for paths on the learned potential PET-MAD-S 1.6 (101 atoms): 4,386 s on 16 vCPUs (AMD EPYC).", "r²SCAN relaxations and elastic bands in our DFT code, for a guest in a void, 6 runs (101 atoms): 775 to 2,631 s each on 16 vCPUs (AMD EPYC, Intel Xeon).", "searches for saddles and their ends with a learned potential, and not DFT, 7 runs (101 atoms): 56 to 183 s each on one shared H100.", "r²SCAN relaxations and elastic bands in our DFT code, for a guest in a void, 8 runs (101 atoms): 41 to 102 s each on one H200.", "r²SCAN relaxations and elastic bands in our DFT code, for a guest in a void, 2 runs (101 atoms): 34 to 46 s each on one H100.", "searches for lower electronic states, and single points in r²SCAN, PBEsol and RPBE, in our DFT code, 3 runs (100 to 101 atoms): 49 to 148 s each on one H100.", "searches for lower electronic states, and single points in r²SCAN, PBEsol and RPBE, in our DFT code, 6 runs (100 to 101 atoms): 46 to 175 s each on one H200.", "a search for paths on the learned potential PET-MAD-S 1.6 (101 atoms): 4,320 s on 4 vCPUs (AMD EPYC).", "r²SCAN relaxation of an element's crystal in our DFT code (1 atoms): 9 s on 8 vCPUs (AMD EPYC).", "PBEsol relaxation of an element's crystal in our DFT code (1 atoms): 7 s on 8 vCPUs (AMD EPYC).", "RPBE relaxation of an element's crystal in our DFT code (1 atoms): 9 s on 8 vCPUs (AMD EPYC)."]}